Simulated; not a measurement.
{"formula": "NiPtO3", "space_group": "R-3", "property": "surface energy and band edges", "of": {"face": "(1 0 -1 7)", "termination": "half a plane of O, with 0.5 Ni (out of 2 Ni) at 0.44 Å, half a plane of O at 0.53 Å, half a plane of Pt at 1.14 Å, half a plane of O at 1.23 Å, half a plane of O at 1.41 Å, half a plane of Pt at 1.50 Å, O at 1.80 Å, half a plane of O at 2.11 Å, 1.5 Ni (out of 2 Ni) at 2.22 Å, O at 2.33 Å, half a plane of O at 2.64 Å and Pt at 2.94 Å beneath it as cut"}, "method": {"name": "r²SCAN+U (U = 2.4 eV on Ni) on a slab, with HSE06 for the band edges that are marked so", "program": "dft"}, "notes": ["The cut isn't flat, but goes round some atoms.", "The cut breaks 20.4 Ni–O (2.00 to 2.18 Å) and 3.4 Pt–O (2.01 Å) bonds per nm², for the two new faces together.", "With a U, the d or f electrons at a face may have several states, and no other was sought.", "The slab is bare and stoichiometric. A learned potential (PET-OMat) chose its cut and starting positions, from which r²SCAN+U relaxed it, with its middle held.", "The values leave out spin–orbit coupling.", "The remaining notes are on the crystal's structure and ground state.", "In our tests on oxides of divalent Mn or Ni, the gap in r²SCAN with a U was mostly too narrow, by up to 1.8 eV.", "r²SCAN+U can choose the wrong magnetic order, or give one to a crystal that really has none."], "caution": "Some of these results are doubtful; see the notes after them.", "values": {"surface_energy_J_per_m2": null, "ionisation_energy_eV": null, "electron_affinity_eV": null}, "structure": {"cell": {"a": 5.165, "c": 13.751}, "sites": [["Ni", "6c", 0, 0, 0.1417], ["Pt", "6c", 0, 0, 0.3429], ["O", "18f", 0.0069, 0.3079, 0.2513]], "relaxed_in": "r²SCAN+U (U = 2.4 eV on Ni)", "starting_structure": "a calculated one from the Open Quantum Materials Database", "slab": {"atoms": 180, "thickness_A": 16.2, "surface_cell": {"a": 5.16, "b": 22.8, "gamma": 90.0}}}, "ground_state": {"method": "r²SCAN+U", "program": "dft", "energy_above_hull_meV_per_atom": 10, "magnetic_order": "antiferromagnetic"}, "notes_on_the_results": {"notes": ["The slab, or the cell that it's set against, may not have kept the crystal's state of spins and orbitals, since the slab has under a quarter of that cell's gap. So its figures are unreliable, and none is given as a value."], "on_the_method": {"known_error": "None applies, since it gives no value."}}, "run_times": {"this_property": ["The learned potential PET-OMat, first guess at the structure, which DFT may not use (20 atoms): 13 s on 4 vCPUs (AMD EPYC).", "The learned potential PET-OMat, screening and relaxations of candidate slabs, 5 runs: from 14 s (at most 96 atoms) to 8.7 min (at most 185 atoms, 7 faces) on 16 vCPUs (AMD EPYC), summing to 22 min.", "r²SCAN+U relaxation in a fixed cell, 6 runs (spin-polarised, cell with vacuum): from 12 s (40 atoms, 16 k-points, 4 steps) to 7.1 min (180 atoms, 5 k-points, 5 steps) on 16 vCPUs (AMD EPYC), summing to 16 min.", "r²SCAN+U single point, 10 runs (spin-polarised): from 16 s (40 atoms, 16 k-points, cell with vacuum) to 10 min (180 atoms, 12 k-points, cell with vacuum) on 16 vCPUs (AMD EPYC), summing to 26 min.", "r²SCAN+U single point, 2 runs (spin-polarised): 30 s (20 atoms, 48 k-points) and 38 s (40 atoms, 9 k-points, cell with vacuum) on 4 vCPUs (AMD EPYC).", "r²SCAN+U single point with band energies, 3 runs (spin-polarised, cell with vacuum): from 43 s (60 atoms, 16 k-points, bands at 14 k-points) to 17 min (180 atoms, 12 k-points, bands at 14 k-points) on 16 vCPUs (AMD EPYC), summing to 23 min.", "r²SCAN+U single point with band energies (20 atoms, 32 k-points, bands at 1 k-point, spin-polarised): 16 s on 4 vCPUs (AMD EPYC).", "HSE06 single point with band energies (20 atoms, 32 k-points, bands at 3 k-points, spin-polarised): 47 s on 16 vCPUs (AMD EPYC).", "HSE06 single point, 2 runs (spin-polarised, cell with vacuum): 3.0 min (40 atoms, 9 k-points) and 12 min (60 atoms, 8 k-points) on 16 vCPUs (AMD EPYC).", "HSE06 single point (120 atoms, 4 k-points, spin-polarised, cell with vacuum): 21 min on 32 vCPUs (Intel Xeon).", "Together these used 39 vCPU-hours.", "These runs were for 3 cuts of its faces together."]}}